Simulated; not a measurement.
{"formula": "La2NiRhSi4", "space_group": "Amm2", "property": "orbital make-up of the electronic states", "method": {"name": "r²SCAN, with Löwdin's projections of the states", "program": "our DFT code", "known_error": "In our tests on 61 crystals, our DFT code and VASP agreed within 0.05 eV on a centre and 1 point on a share nine times in ten, but another choice of orbitals often changes a share by 10 to 60% of itself, and typically moves a centre by 0.1 eV, or by 0.3 for an early metal's d and 0.7 for a metal's p."}, "notes": ["Our DFT code projects the states on free atoms' orbitals, made orthogonal by Löwdin's method, and our own script averages over energy, so counts and shares are approximate.", "A shell's centre is the mean energy of the middle 80% of its filled states, over all its element's atoms, and its marks are the means around their 10% and 90% points. Its count includes its share of the bonds, so a formally empty shell has one too.", "Energies are from the Fermi level, and states are counted down to −12 eV, or −17 for La 5d and Si 3p. A shell may have gaps between its marks, so its centre is a mean and needn't be a level. Weight in a distant band can pull a mark far out, and the centre too.", "Densities of states are of both spins, and are converged to about 5%, except beside narrow peaks and in dips. Those at the Fermi level are averaged over about 0.1 eV, so beside a steep edge they take in its tail.", "The rest of the states lies in shells that aren't named, such as most elements' outer s, or in no orbital, as between the atoms. Most metals' empty p shells aren't projected on, so their neighbours' counts and shares take in part of that weight.", "The d shell of La is wide enough to take in part of the neighbours' states, so its weight in the filled states and at the Fermi level can be too high.", "The f shell of La is empty in the free atom, so its count is mixed in from other states, and its weight in the filled states and at the Fermi level depends much on the projection."], "caution": "The crystal's structure or ground state is in some doubt; see the notes after the results.", "values": {"filled_shells": {"La 5d": {"electrons_per_atom": 2.3, "centre_eV": -2.73, "lower_mark_eV": -8.3, "upper_mark_eV": -0.4}, "La 4f": {"electrons_per_atom": 0.2, "centre_eV": -2.13, "lower_mark_eV": -5.9, "upper_mark_eV": -0.3}, "Ni 3d": {"electrons_per_atom": 8.8, "centre_eV": -2.4, "lower_mark_eV": -3.8, "upper_mark_eV": -1.2}, "Rh 4d": {"electrons_per_atom": 8.4, "centre_eV": -3.29, "lower_mark_eV": -5.2, "upper_mark_eV": -1.4}, "Si 3p": {"electrons_per_atom": 2.8, "centre_eV": -3.61, "lower_mark_eV": -7.5, "upper_mark_eV": -1.1}}, "states_at_the_fermi_level_per_eV_per_atom": 0.5, "mean_states_per_eV_per_atom_in_ranges_from_the_fermi_level": {"−1.5 to 0 eV": 0.51, "−0.3 to 0 eV": 0.46, "0 to 0.3 eV": 0.59, "0 to 1.5 eV": 0.49}, "shares_at_the_fermi_level_percent": {"La 5d": 25, "Si 3p": 22, "Ni 3d": 22, "Rh 4d": 17, "La 4f": 4, "the rest": 11}, "states_at_the_fermi_level_per_eV_per_atom_of_its_element": {"La 5d": 0.5, "La 4f": 0.074, "Ni 3d": 0.87, "Rh 4d": 0.67, "Si 3p": 0.22}}, "structure": {"cell": {"a": 4.103, "b": 4.229, "c": 17.149}, "sites": [["La", "2a", 0, 0, 0], ["La", "2b", 0.5, 0, 0.2071], ["Ni", "2a", 0, 0, 0.3532], ["Rh", "2b", 0.5, 0, 0.854], ["Si", "2a", 0, 0, 0.6408], ["Si", "2a", 0, 0, 0.7859], ["Si", "2b", 0.5, 0, 0.4211], ["Si", "2b", 0.5, 0, 0.5663]], "relaxed_in": "r²SCAN", "starting_structure": "a calculated one from the Open Quantum Materials Database"}, "ground_state": {"method": "r²SCAN", "program": "our DFT code", "energy_above_hull_meV_per_atom": 51, "magnetic_order": "ferromagnetic", "kind_of_order_is_decided_in_this_method": false}, "notes_on_the_results": {"notes": ["Within 1.5 eV of the Fermi level the density of states, per eV and atom and averaged over about 0.1 eV, is highest (0.70) at −1.40 eV. Within 1.5 eV of the Fermi level it is lowest (0.29) at +0.80 eV.", "The remaining notes are on the crystal's structure and ground state.", "The magnetic order is undecided, since the lowest states are too close to rank with confidence. DFT often gives a metal weak moments that the real one lacks, so this one's may not be real."]}, "run_times": {"this_property": ["Our DFT code, r²SCAN single point with density of states (8 atoms, 9×9×9 k-mesh, 16×16×16 k-mesh for the density of states, spin-polarised): 2.1 min on 16 vCPUs (AMD EPYC)."]}}